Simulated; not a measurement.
{"fragment": "MoO2Br2", "formula": "MoO2Br2", "covered_by": "Si*, 6 in the cell, or 5.4 a nm²", "face": "Mo(321)", "about": "Part of a network of reactions for the thermal atomic layer deposition of Mo on itself. The slab was cut from the crystal at rev-vdW-DF2's lattice (a = 3.149 Å), and is 8.2 Å thick, with its lowest 45% of atoms held. It has narrow (110) terraces, between close-packed steps. In rev-vdW-DF2's tests of this slab with Cl, CO and an adatom, a finer k-mesh than the energies' moved an energy of adsorption by up to 0.02 eV (0.9%), a wider cell (where the site was the same) by 0.010 eV (0.5%), and more held layers by 0.007 eV (0.4%), where the percentages are of those energies' mean size.", "method": "Plane-wave PAW DFT in our DFT code. rev-vdW-DF2 made the structures and vibrations, from starts that learned potentials proposed, and r²SCAN+rVV10, optB88-vdW and RPBE are single points on those structures. optB88-vdW is close kin to rev-vdW-DF2, so their agreement shows little. RPBE has no dispersion, so it binds large fragments too weakly, to the slab and to each other. A star marks what is adsorbed. Energies are electronic, with no zero-point energy unless they say so. PET-MAD ran with D3 dispersion. The slab is Mo66, with its lowest 30 atoms held, in a cell of 1.11 nm² by 25 Å, with a dipole correction. Its k-mesh is 2×2 shifted for structures and 3×3 for energies, which are extrapolated from a Gaussian smearing of 0.2 eV. Each energy had a search for lower electronic states. rev-vdW-DF2's also tested for a magnet, and the other methods have spin only where it found one. In a bond or a structure the slab's atoms are marked (s) and the layer's (l), and z is from the slab's highest atom under the layer alone. Atoms count as bonded within 1.22 times the sum of their covalent radii plus 0.1 Å, and hollows of different stacking aren't told apart. Wavenumbers are with the slab held still, so by the reduced mass the stretch of a bond to one of its atoms is too low, by up to about half where that atom is much the lighter. The layer is held still too, so the stretch of a heavy atom's bond to one of its light atoms can be several times too low. The layer serves as the surface. Its atoms stay near their places in the lowest arrangement found in which all touch the slab, and none of the slab's moves by over about 1.8 Å. Each energy is taken against that layer alone. Whatever the equation names is added to the whole layer. Whether such a layer would form, or last at a process's temperature, isn't tested here.", "the_layer_alone_in_rev-vdW-DF2": {"copies_by_their_bonds": {"Si to 6 Mo": 6}, "contacts_of_bonding_length_between_copies": {"Si–Si": 6}}, "known_errors": ["Against 9 binding energies of H, O and small molecules on Ru, Rh and Ir, derived from measurements, the mean absolute error was 0.33 eV (29% of the mean size) in rev-vdW-DF2, 0.49 (43%) in r²SCAN+rVV10, 0.33 (29%) in optB88-vdW and 0.29 (25%) in RPBE. In rev-vdW-DF2, all of them were too strong. RPBE's error is mostly that of NH₃ and two alkanes, which it binds too weakly or not at all. In rev-vdW-DF2, 7 differences between them of over 0.2 eV (0.61 on average) were 25% off, and 100% had the right sign. So rev-vdW-DF2 missed our pass mark (0.2 eV and 25%, with differences under 50% off and 85% right in sign). Trends between faces are barely tested. No measured case had a halogen, a precursor or a large ligand, or was on Mo or a compound.", "In all 26 whole reactions that were checked against tabulated enthalpies (of metal halides, carbonyls and RuO₄), all four methods put the way from the gaseous precursor to the film too far uphill, by a mean 1.6 to 1.9 eV a molecule (47% to 57% of the mean size). Their spread doesn't show this error, and how it's shared among the steps is unknown.", "That check is of clean faces. Among spectators only two values were checked, water's binding among O on Ru and CO's barrier to burning among O on Rh (with 0.44 of a layer, against the measured 0.5), and the mean absolute error was 0.18 eV (20% of the mean size) in rev-vdW-DF2, 0.33 (37%) in r²SCAN+rVV10, 0.18 (21%) in optB88-vdW and 0.27 (30%) in RPBE. These are too few for a pass.", "A lower arrangement may exist. A fragment that is no step's reactant has seldom had such a start.", "Of 161 random states and tops on covered faces, a search twice as long from another seed found one lower by over 0.1 eV for 29 (18%), by 1.12 eV at most, and only a higher one for 25. It found one for 1 of the 2 that had none.", "In 14 random cases with no spin in the narrower cells, VASP's r²SCAN+rVV10 gave the saddles' heights over their two ends within 0.008 eV of this program's on average (1.0% of their mean size), and 0.04 eV at worst."], "search": "The learned potential PET-MAD relaxed 112 starts, and then 96 changes to the lowest. The starts brought the free molecule down onto the layer, and as that could bond its centre to the surface, 72 more were docked. Another learned potential relaxed the lowest again, with more starts. DFT relaxed 5 of the proposed structures.", "reaction": "MoO2Br2(g) → MoO2Br2*", "its_energy_eV": {"covered": {"rev-vdW-DF2": -4.06, "r²SCAN+rVV10": -4.53, "optB88-vdW": -4.03, "RPBE": -1.96, "range": "2.57 eV, 71% of their mean size (0.50 eV without RPBE)", "signs": "agree"}, "clean": {"rev-vdW-DF2": -6.47, "r²SCAN+rVV10": -7.16, "optB88-vdW": -6.38, "RPBE": -4.41}}, "rise_from_the_clean_face_eV": {"rev-vdW-DF2": 2.41, "r²SCAN+rVV10": 2.62, "optB88-vdW": 2.35, "RPBE": 2.46, "range": "0.27 eV, 11% of their mean size (0.27 eV without RPBE)", "signs": "agree"}, "in_rev-vdW-DF2": {"bonded": "Mo to 4 Mo and 1 Si; Br to 1 Mo; Br to 2 Mo; O to 2 Mo and 1 Si; O to 1 Si", "bonded_on_the_clean_face": "Mo to 6 Mo; Br to 3 Mo; Br to 1 Mo; O to 2 Mo (×2)", "bonds_to_the_slab_Å": {"Mo1–Mo(s)": [2.55, 2.73, 3.09, 3.1], "Mo1–Si(l)": [2.9], "Br2–Mo(s)": [2.67], "Br3–Mo(s)": [2.72, 2.86], "O4–Si(l)": [1.72], "O4–Mo(s)": [2.18, 2.48], "O5–Si(l)": [1.68]}, "own_bonds_Å": {"Mo1–Br2": 2.53, "Mo1–Br3": 2.67, "Mo1–O4": 2.16, "Mo1–O5": 1.93}, "bader_charge_e": -2.55, "bader_charges_e": {"Mo1": 1.08, "Br2": -0.46, "Br3": -0.48, "O4": -1.36, "O5": -1.32}, "work_function_eV": {"the_layer_alone": 4.76, "with_it": 4.85}, "structure_Å": "Mo1 0.00 0.00 1.64; Br2 -0.13 2.27 2.75; Br3 2.48 -0.61 2.41; O4 -2.03 0.49 1.10; O5 -0.77 -1.68 2.20; Mo(s) -0.90 0.20 -0.74; Mo(s) 1.09 -1.69 -0.71; Mo(s) 0.20 2.70 0.13; Mo(s) 2.11 0.78 0.09; Si(l) -0.97 -2.60 0.81; Mo(s) 4.05 -1.10 0.07; Mo(s) -2.81 2.08 -0.64; Si(l) -3.30 -0.63 0.75"}, "doubts": ["Some of these results are doubtful; see the notes after them."], "notes_on_the_results": {"doubts": ["On PET-MAD 41 of 112 starts of MoO2Br2* broke up, so it may split as it lands. Its state is only the lowest that stayed whole.", "In rev-vdW-DF2 1 of 5 starts of MoO2Br2* on the clean face didn't stay as they were. The lowest of those became MoO2Br* + Br*, 0.12 eV below the given state, which may be short-lived.", "On PET-MAD 83 of 112 starts of MoO2Br2* on the clean face broke up, so it may split as it lands. Its state is only the lowest that stayed whole."]}, "run_times": ["a search for a fragment's layers with the learned potential PET-MAD (92 atoms): 1,812 s on 16 vCPUs (AMD EPYC).", "anneals by molecular dynamics, and relaxations with a learned potential, and not DFT (72 atoms): 118 s on one shared H100.", "relaxations with a learned potential, and not DFT, 2 runs (72 to 77 atoms): 1 to 34 s each on one shared H100.", "rev-vdW-DF2 relaxation of a slab in our DFT code, 8 runs (72 to 77 atoms): 42 to 379 s each on 16 vCPUs (AMD EPYC, Intel Xeon).", "rev-vdW-DF2 single point on a slab in our DFT code, with a search for lower electronic states, 4 runs (72 to 77 atoms): 23 to 2,073 s each on 16 vCPUs (AMD EPYC, Intel Xeon).", "a search for a fragment's poses with the learned potential PET-MAD (77 atoms): 706 s on 16 vCPUs (Intel Xeon).", "r²SCAN+rVV10 single point on a slab in our DFT code, with a search for lower electronic states, 2 runs (72 to 77 atoms): 201 to 587 s each on 16 vCPUs (AMD EPYC, Intel Xeon).", "optB88-vdW single point on a slab in our DFT code, with a search for lower electronic states, 2 runs (72 to 77 atoms): 59 to 167 s each on 16 vCPUs (Intel Xeon).", "RPBE single point on a slab in our DFT code, with a search for lower electronic states, 2 runs (72 to 77 atoms): 56 to 57 s each on 16 vCPUs (AMD EPYC).", "rev-vdW-DF2 force constants of an adsorbate by finite differences in our DFT code (77 atoms): 448 s on 16 vCPUs (AMD EPYC)."]}